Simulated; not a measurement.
{"formula": "Ti6CrGa5", "space_group": "Immm", "property": "magnetic ground state among collinear orders", "method": {"name": "r²SCAN", "program": "dft", "known_error": "On metals of V to Ni other than oxides and halides in our tests, it told rightly whether a magnet has a net moment or is an antiferromagnet in 82 of 96, made strong magnets' net moments 14% too large on average, and gave moments to 13 of 22 that have no magnetic order. Its competing phases and elements may have used any of our builds. Put on one zero, their energies agreed within 0.13 meV per atom in nine of ten, but about one magnetic run in fifty ended in another state."}, "notes": ["The moments are spins alone, and a site's is that within a sphere whose radius is about 0.4 of its atom's shortest bond.", "A label such as Ti1 counts that element's sites, in the structure's order.", "The polarisation is averaged over about 0.1 eV.", "Moments that are too large can reverse the polarisation's sign, as they do in iron.", "r²SCAN puts the magnetic metals Cr, Fe and Co too low in energy beside many of their compounds, so one that has been made can seem unstable, most of all where that element is among its competing phases.", "In our tests r²SCAN made most magnetic metals' net moments too large, a few by over half. A weak moment can be several times too large, and even a large one may not be real."], "caution": "Some of these results are doubtful; see the notes after them.", "structure": {"cell": {"a": 3.961, "b": 7.871, "c": 12.009}, "sites": [["Ti", "4g", 0, 0.2453, 0], ["Ti", "8l", 0, 0.253, 0.334], ["Cr", "2b", 0, 0.5, 0.5], ["Ga", "2c", 0.5, 0.5, 0], ["Ga", "4i", 0, 0, 0.1618], ["Ga", "4j", 0.5, 0, 0.3349]], "relaxed_in": "r²SCAN", "starting_structure": "a calculated one from the Alexandria database"}, "values": {"magnetic_order": "ferrimagnetic", "kind_of_order_is_decided_in_this_method": false, "net_moment_μB_per_formula_unit": 1.64, "magnetisation_T": 0.1, "site_moments_μB": {"Ti1": 0.61, "Ti2": 0.65, "Cr": -2.78, "Ga1": -0.04, "Ga3": -0.04}, "spin_polarisation_at_fermi_level_percent": 4, "list_of_orders": [{"order": "parallel spins on Cr with Ti1 and Ti2 opposed", "energy_meV_per_magnetic_atom": 0}, {"order": "spins opposed in none of the Cr–Cr pairs at 3.96 Å and 3/4 at 7.45 Å", "energy_meV_per_magnetic_atom": 7.3}, {"order": "spins opposed in none of the Cr–Cr pairs at 3.96 Å and half at 7.45 Å", "energy_meV_per_magnetic_atom": 9.1}, {"order": "spins opposed in none of the Cr–Cr pairs at 3.96 Å and all at 7.45 Å", "energy_meV_per_magnetic_atom": 14.2}, {"order": "spins opposed in all of the Cr–Cr pairs at 3.96 Å and half at 7.45 Å", "energy_meV_per_magnetic_atom": 55}]}, "ground_state": {"method": "r²SCAN", "program": "dft", "energy_above_hull_meV_per_atom": 51}, "notes_on_the_results": {"notes": ["By their coarse meshes of k-points, the list's energies can be several meV off.", "The magnetic order is undecided, since the lowest states are too close to rank with confidence. One of them has opposed spins and no net moment, and the values are for another.", "This is the lowest state found from seven collinear starts. The list's distances and energies, per Cr, are from rougher runs with fewer k-points, on the structure relaxed from parallel spins. With the two compared states relaxed and with the full k-points, the best other state whose large spins aren't parallel (spins opposed in all of the pairs at 3.96 Å and half at 7.45 Å) lies 3.5 meV per Cr higher. The list leaves out the state without moments, which lies at +520."]}}